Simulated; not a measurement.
{"film": "Rh", "face": "Rh(211)", "precursor": "Rh(CH2CHCHCH2)Cp", "co_reactants": ["O2", "H2"], "abbreviations": {"CpH": "cyclopentadiene, C5H6", "Cp": "cyclopentadienyl, C5H5"}, "about": "A calculated cycle of thermal atomic layer deposition (ALD), in growth on one face of the film itself, so it says nothing of nucleation on another material. Its values are calculated, and use a measurement only where they say so. The precursor and the process may never have been tried, and volatility wasn't calculated. * marks an adsorbed species, (g) a gas and (s) a solid. Formulas show which atoms are joined, and no multiple bonds.", "caveat": "In rev-vdW-DF2's tests of this slab with Cl, CO and an adatom, a finer k-mesh than the energies' moved an energy of adsorption by up to 0.02 eV (1.3%), a wider cell (where the site was the same) by 0.006 eV (0.4%), and more held layers by 0.03 eV (1.7%), where the percentages are of those energies' mean size. The clean slab has no moment in rev-vdW-DF2, but r²SCAN+rVV10 has a magnetic state that is 2 meV an atom lower, which isn't used.", "series": ["Thermal ALD on Rh(211) with O2 and then H2, in which the metal's precursor changes", "Thermal ALD on Rh(211) from Rh(CH2CHCHCH2)Cp, in which the co-reactant changes", "Thermal ALD from Rh(CH2CHCHCH2)Cp and O2 and then H2, in which the film or its face changes"], "conditions": "Rh(CH2CHCHCH2)Cp at 10 Pa for 2 s, then O2 at 100 Pa for 10 s, then H2 at 100 Pa for 10 s, each followed by 5 s in vacuum.", "method": {"slab": "The slab was cut from the crystal at rev-vdW-DF2's lattice (a = 3.811 Å), and is 8.4 Å thick, with its lowest 50% of atoms held. It has (111) terraces three atoms wide, between (100) steps.", "dft": "Plane-wave PAW DFT in our DFT code. Each adsorbed fragment and each step was calculated alone on a slab about 11 to 14 Å wide. Learned potentials proposed poses and paths, and rev-vdW-DF2 gave the structures and the adsorbates' harmonic vibrations. r²SCAN+rVV10, optB88-vdW and RPBE are single points on those. optB88-vdW is close kin to rev-vdW-DF2, so their agreement shows little. RPBE has no dispersion, and can leave a molecule unbound on those structures, which acts as a false barrier to its landing, so its kinetics means little for bulky precursors.", "network": "The steps were listed by rule: the loss of each ligand, the scissions of small fragments, chosen transfers of H and of ligands, and the ways to volatile products. A step outside that list may be faster. A metal complex or silane that any of our cycles doses is taken only in the pose in which it lands, even where a step makes it on the face. Some have a form that is lower by 0.2 to about 2 eV, so such a step can be far too slow. A larger ligand breaks down only by the one or two routes that a rough search with the learned potential PET-MAD found easiest, and takes H in one order. That choice matters: for one Ru precursor, adding other cycles' carbon fragments cut the growth 7 to 600 times, and the precursor's own deposition thousands of times.", "rates": "Harmonic transition-state theory, on the adsorbates' own modes less a saddle's lowest, with those under 50 cm⁻¹ raised to that, and ideal gases with their full entropy. There's no tunnelling, and equivalent paths count once. Diffusion and a molecule's landing in its adsorbed state are assumed to have no barrier. An atom joins or leaves a solid, with no barrier, as a bare adatom. On a flat face a lone one usually lies well above the solid, so the last ligand may leave more easily at a real step or island. A metal atom can also do so with one of the face's O, as at a kink, and in a further run with one halogen. Either can give etching, which may or may not be real. Where DFT's layers of a compound film's own elements, or of Al or Zn, gather into islands, atoms also pass straight between those and the solids, which can speed etching as well as growth, though a step's values are a lone adatom's. Other atoms first have to leave theirs.", "simulation": "Our own mean-field rate equations, with 15 sites a nm² and nothing fitted to measurements, ran from the clean face for up to 100 cycles. Residues can go on building up for thousands, so even a growth that isn't marked as still changing may later fall, or stop. By-products never return, one with a metal, Si or B but no C or H leaves no faster than its vapour pressure in that functional allows (where it isn't also a reactant, and the calculated solids and 100 Pa of O2 can make it up; RPBE's is often many powers of ten above the others', and can give false etching), and the face keeps its structure. In a cycle, residues stay on top and block the face, and a solid that their chemical potentials favour is only noted. The precursor was also run by itself, on the steps that all its cycles on this face share, and once more with its metal's carbides, nitrides, oxides and phosphides free to grow and one atomic layer of the film within reach. Any carbon of its own can also become graphite, with no barrier, in a third such run, and in no other. In those three its own O, and its N except on a nitride, are crowded as its other fragments are. No other solid has a surface of its own, so the model can miss the growth of an oxide that ends a real window. The cycles ended sooner only where they repeated exactly, or were very slow to integrate. Any others are marked as still changing if their deposit varied by over 5% plus 0.005 atoms a nm² in the last 30, unless they swing. A swing's mean can depend on the time steps. Bare foreign adatoms that are under 1e-20 a site name no solid, unless the face also holds islands of them, or bare carbon chains.", "crowding": "A fragment's binding weakens as in DFT's layers of it, or of one with the same two or more atoms other than H, and steeply beyond the densest, which a small cell can make too sharp for a large ligand. Any other, and NH3, is raised by the layer's spreading pressure times its van der Waals footprint, and if it's volatile by at most its binding. Any attraction in DFT's layers is left out, unless single atoms gather into islands. A gas with a calculated vapour pressure counts as volatile above 1e-4 Pa, a sharp switch that can itself start or stop the growth. Only this cycle's own layers lend their curves, so another cycle on this face may crowd the same fragment differently. A molecule that may lie on top of the layer takes almost no room, so one that evaporates slowly can pile up past a layer. A metal complex's saddle is raised as its reactants are, and any other by the mean of its two sides. There are no hydrogen bonds between unlike species, so NH3 and H2O are hindered too much. In 5678 of our rev-vdW-DF2 calculations of a fragment or a saddle in a layer of another, made after this rule was chosen, the mean rise was 0.52 eV, and 0.80 eV by this rule, whose mean error was 0.50 eV (77% of the rises' mean size). 40% of those layers were of O, CO, Cl or F, and 75% on pure metals. A full layer can jam, since a step's products need their whole size in it, which can give a false lack of growth. Growth can be very sensitive to those sizes: making one residue 7% smaller cut one cycle's a hundredfold, and giving fragments that differ only in H their own sizes, in place of one, moved some onsets by over 200 K, in several functionals alike. The model also assumes that H crowds only H, that bare metal atoms crowd only each other, that a co-reactant's own O, N, halogen, Si, B, Al or Zn species crowd only each other (but for O beside a halide or oxide precursor), and that all the rest crowd each other. In DFT's layers those groups do crowd each other. The assumption stands in for a real layer's defects and for reactions on top of it, so the groups' amounts can add up to more than a real face holds. One further run has a single group. Where a layer was calculated in two cells, and its lone fragment binds more strongly in the wider one than in the narrower, that gain is left out, as is any smaller repulsion."}, "checks_against_measurements": ["This model missed our pass mark against published processes (70% of each outcome right, and temperatures within 50 K, better than guessing their median and 75% in order). So did an earlier version, whose cases guided its changes. It ran at its own doses, on flat faces, and is fitted to no case, but wasn't built blind to any. Growth counted, self-limited or not, at any temperature that the paper tried, unless one foreign solid stayed favoured. The figures are rev-vdW-DF2's. Its new cases are too few for a pass. Of 6 processes that grew the metal, it grew it in 3, but all of those are just old cases with one more dose. In 6 that grew an oxide or a nitride, it grew no metal, but nothing else either. For 7 precursors, its temperatures of decomposition were a mean 219 K from the published ones (42% of the absolute temperature; +162 K with its sign), or 120 K (23%; +40 K) if their carbon can become graphite, against 85 K for guessing their median. Many of the published ones are only upper bounds, and one is disputed. On the old cases, which are no test of the changes, it grew the metal in 19 of the 24 that did (RPBE in 4, and rev-vdW-DF2 in 2 if every adsorbate crowds every other), and wrongly in 3 of the 11 that didn't. It was off by 78 K (16%; +58 K) in 18 lowest reported temperatures of growth, against 47 K for guessing, and by 267 K (50%; +255 K) in 8 of decomposition, or 126 K (24%; +37 K) with graphite, against 86 K. Temperatures outside 50 to 650 °C count as those ends, and without graphite 9 of the 15 precursors didn't decompose below 650 °C. Most of the processes that grew the metal burn the ligands of Ru, Rh or Ir, and none confirms the model's growth from a chloride, or of a silicide or an aluminide.", "Against the tabulated enthalpies of 26 whole reactions of 12 precursors (halides, carbonyls and RuO₄), for each molecule of precursor, the mean absolute error was 1.57 eV (47% of the mean size) in rev-vdW-DF2, 1.59 (47%) in r²SCAN+rVV10, 1.94 (57%) in optB88-vdW and 1.76 (52%) in RPBE. Every one was too far uphill in every method, so the methods' spread doesn't show this error. VASP repeated three of them in all but RPBE, and was a further 0.05 to 0.36 eV uphill (2% to 13% of the error). In rev-vdW-DF2, 93 differences between them of over 0.3 eV (5.1 on average) were 15% off, and 95% had the right sign. So rev-vdW-DF2 missed our pass mark (0.5 eV and 15%). For 3 that burn two precursors' ligands, the mean absolute error was 5.53 eV (8.9% of the mean size) in rev-vdW-DF2, 4.46 (7.1%) in r²SCAN+rVV10, 5.67 (9.1%) in optB88-vdW and 4.88 (7.8%) in RPBE. So rev-vdW-DF2 missed our pass mark (the same).", "Against 15 barriers of small molecules on Ru, Rh, Ir and NiAl, derived from measurements (three are those of functionals that match molecular beams, one of them RPBE), the mean absolute error was 0.41 eV (46% of the mean size) in rev-vdW-DF2, 0.50 (55%) in r²SCAN+rVV10, 0.35 (39%) in optB88-vdW and 0.16 (18%) in RPBE. On average rev-vdW-DF2 put the 7 from the gas 0.56 eV (77%) too low, the 5 splittings on the surface 0.29 eV (31%) too low and the 3 recombinations 0.28 eV (22%) too high. In rev-vdW-DF2, 29 differences between them of over 0.2 eV (0.87 on average) were 58% off, and 86% had the right sign. So rev-vdW-DF2 missed our pass mark (0.2 eV and 25%, with differences under 50% off and 85% right in sign). RPBE met it. Trends between faces are barely tested. No measured case had a halogen, a precursor or a large ligand, or was on Mo or a silicide.", "Against 9 binding energies of H, O and small molecules on Ru, Rh and Ir, derived from measurements, the mean absolute error was 0.33 eV (29% of the mean size) in rev-vdW-DF2, 0.49 (43%) in r²SCAN+rVV10, 0.33 (29%) in optB88-vdW and 0.29 (25%) in RPBE. In rev-vdW-DF2, all of them were too strong. RPBE's error is mostly that of NH₃ and two alkanes, which it binds too weakly or not at all. In rev-vdW-DF2, 7 differences between them of over 0.2 eV (0.61 on average) were 25% off, and 100% had the right sign. So rev-vdW-DF2 missed our pass mark (0.2 eV and 25%, with differences under 50% off and 85% right in sign). Trends between faces are barely tested. No measured case had a halogen, a precursor or a large ligand, or was on Mo or a compound."], "this_network": {"fragments": 86, "steps": {"with a saddle": 152, "with no saddle on their lowest proposed path": 3, "with an estimated top": 4}, "layers": 13}, "how_steps_are_given": "Each functional's list is the reaction energy and the barrier (electronic, in eV), and log10 of the rate constant per second at 200, 300 and 400 °C. All are for the bare face, and count from reactants that lie apart, so crowding changes them. A rate is the constant times each reactant's coverage, and a landing's is for one site at its dose's pressure. The bonds and the prefactor are rev-vdW-DF2's, and the prefactor goes with the electronic barrier at 300 °C. The lists of fastest steps rank only scissions, chosen transfers and desorption, and not additions or most other reverse steps, which may be faster.", "cycle": {"simulation": "rev-vdW-DF2's at 275 °C", "outcome": "self-limited growth", "its last cycle's balance for each Rh atom, to two figures, without traces but with side reactions, which an endless supply of gas can make huge": "Rh(CH2CHCHCH2)Cp(g) + 5.7 H2(g) + 11 O2(g) → Rh(s) + 0.64 CH2CHCHCH2(g) + 6.4 CO2(g) + 9.2 H2O(g)", "route": "One closed route along that cycle's net flows, for one unit of Rh. Others run beside it, so its net reaction needn't be the balance. On balance this route takes up no H2.", "net": {"reaction": "Rh(CH2CHCHCH2)Cp(g) + 47/4 O2(g) → Rh(s) + 9 CO2(g) + 11/2 H2O(g)", "electronic energy, and free energy at 200, 300 and 400 °C with each gas at 1 bar, in eV": {"rev-vdW-DF2": [-50.04, -50.6, -50.79, -50.99], "r²SCAN+rVV10": [-49.57, -50.13, -50.32, -50.52], "optB88-vdW": [-50.1, -50.65, -50.85, -51.04], "RPBE": [-49.09, -49.64, -49.83, -50.03]}, "agreement": "The functionals agree on the sign at 300 °C, where they differ by up to 1.02 eV, or 2% of its mean size.", "by_other_methods": {"about": "Enthalpy at 298 K, partly from measurement. The gases and the solid's free atoms are in each method, in Gaussians, with rev-vdW-DF2's vibrations. The atoms condense by their elements' measured enthalpies of sublimation (CRC Handbook, 2000), and a compound forms from its elements in rev-vdW-DF2. It has no spin–orbit coupling, whose lowering of a heavy atom would put deposition further downhill. No rate or simulation uses it. Against the tabulated enthalpies of 12 reductions of gaseous halides and oxides by H₂, the mean absolute error was 0.46 eV (20% of the mean size) in ωB97M-V, 0.55 (23%) in ωB97M(2) and 0.35 (15%) in CCSD(T). So ωB97M-V missed our pass mark (0.5 eV and 15%). On the 26 reactions by which the slabs' methods were checked, the mean absolute error was 0.72 eV (21% of the mean size) in ωB97M-V, 0.85 (25%) in ωB97M(2) and 0.32 (9.4%) in CCSD(T). On the 3 that burn ligands, the mean absolute error was 1.68 eV (2.7% of the mean size) in ωB97M-V, 1.68 (2.7%) in ωB97M(2) and 0.32 (2.1%) in CCSD(T) (on the 1 that gave a value). No scored case had Rh or Ir.", "enthalpy_at_25_°C_eV": {"CCSD(T)": -52.83, "ωB97M-V": -52.35, "ωB97M(2)": -51.94}}}, "doses": [{"dose": "Rh(CH2CHCHCH2)Cp", "sum": "Rh(CH2CHCHCH2)Cp(g) → Rh(s) + CCHCHCC* + CHCHC* + 7/2 H2(g) + C*", "steps": [{"step": "Rh(CH2CHCHCH2)Cp(g) → Rh(CH2CHCHCH2)(Cp)*", "rev-vdW-DF2": [-3.84, 0.0, 3.7, 3.7, 3.7], "r²SCAN+rVV10": [-4.38, 0.0, 3.7, 3.7, 3.7], "optB88-vdW": [-3.79, 0.0, 3.7, 3.7, 3.7], "RPBE": [-1.25, 0.0, 3.7, 3.7, 3.7]}, {"step": "Rh(CH2CHCHCH2)(Cp)* → Rh(Cp)* + CH2CHCHCH2*", "note": "Its top is the highest of several saddles.", "rev-vdW-DF2": [-1.41, 0.08, 12.5, 12.6, 12.7], "r²SCAN+rVV10": [-1.5, 0.08, 12.4, 12.5, 12.6], "optB88-vdW": [-1.37, 0.09, 12.3, 12.4, 12.5], "RPBE": [-1.75, 0.06, 12.7, 12.7, 12.8], "bonds_at_the_saddle": "Rh–C 2.26 Å", "log10_prefactor": 13.3}, {"step": "Rh(Cp)* → Rh* + (Cp)*", "rev-vdW-DF2": [0.12, 0.44, 8.0, 8.8, 9.4], "r²SCAN+rVV10": [0.14, 0.46, 7.9, 8.7, 9.3], "optB88-vdW": [0.11, 0.43, 8.1, 8.9, 9.5], "RPBE": [0.16, 0.58, 6.6, 7.6, 8.4], "bonds_at_the_saddle": "Rh–C 2.90 Å", "log10_prefactor": 12.7}, {"step": "(Cp)* → cyclo[CCHCHCHCH]* + H*", "rev-vdW-DF2": [0.12, 0.76, 6.8, 8.0, 8.8], "r²SCAN+rVV10": [-0.07, 0.64, 8.1, 9.1, 9.7], "optB88-vdW": [0.25, 0.91, 5.2, 6.7, 7.7], "RPBE": [0.53, 1.18, 2.4, 4.4, 5.7], "bonds_at_the_saddle": "C–H 1.58 Å", "log10_prefactor": 14.7}, {"step": "cyclo[CCHCHCHCH]* → cyclo[CCCHCHCH]* + H*", "rev-vdW-DF2": [0.24, 0.83, 5.5, 6.8, 7.7], "r²SCAN+rVV10": [0.27, 0.91, 4.6, 6.1, 7.1], "optB88-vdW": [0.27, 0.9, 4.8, 6.2, 7.3], "RPBE": [0.31, 0.83, 5.5, 6.8, 7.8], "bonds_at_the_saddle": "C–H 1.57 Å", "log10_prefactor": 14.1}, {"step": "cyclo[CCCHCHCH]* → CCHCHCHC*", "rev-vdW-DF2": [-1.0, 0.44, 9.0, 9.8, 10.3], "r²SCAN+rVV10": [-1.07, 0.44, 9.1, 9.8, 10.4], "optB88-vdW": [-1.0, 0.48, 8.6, 9.4, 10.0], "RPBE": [-1.07, 0.36, 9.9, 10.5, 10.9], "bonds_at_the_saddle": "C–C 1.85 Å", "log10_prefactor": 13.7}, {"step": "CH2CHCHCH2* → CH2CHCCH2* + H*", "rev-vdW-DF2": [0.47, 0.96, 3.7, 5.2, 6.3], "r²SCAN+rVV10": [0.45, 0.99, 3.3, 4.9, 6.1], "optB88-vdW": [0.56, 1.02, 3.0, 4.7, 5.9], "RPBE": [0.91, 1.15, 1.6, 3.5, 4.9], "bonds_at_the_saddle": "C–H 1.64 Å", "log10_prefactor": 13.6}, {"step": "CCHCHCHC* → CCHCHCC* + H*", "rev-vdW-DF2": [0.41, 1.03, 3.8, 5.5, 6.7], "r²SCAN+rVV10": [0.3, 0.99, 4.3, 5.9, 7.0], "optB88-vdW": [0.52, 1.15, 2.6, 4.5, 5.9], "RPBE": [0.51, 1.13, 2.8, 4.7, 6.0], "bonds_at_the_saddle": "C–H 1.72 Å", "log10_prefactor": 14.6}, {"step": "CH2CHCCH2* → CH2CHCCH* + H*", "rev-vdW-DF2": [-0.5, 0.35, 10.6, 11.1, 11.4], "r²SCAN+rVV10": [-0.63, 0.28, 11.4, 11.7, 11.9], "optB88-vdW": [-0.41, 0.48, 9.2, 9.9, 10.4], "RPBE": [-0.44, 0.43, 9.8, 10.4, 10.8], "bonds_at_the_saddle": "C–H 1.43 Å", "log10_prefactor": 14.1}, {"step": "CH2CHCCH* → CHCHCCH* + H*", "rev-vdW-DF2": [-0.03, 0.56, 8.4, 9.3, 9.9], "r²SCAN+rVV10": [-0.13, 0.59, 8.1, 9.0, 9.7], "optB88-vdW": [0.04, 0.59, 8.1, 9.0, 9.7], "RPBE": [0.07, 0.52, 8.8, 9.6, 10.2], "bonds_at_the_saddle": "C–H 1.59 Å", "log10_prefactor": 14.2}, {"step": "CHCHCCH* → CHCHC* + CH*", "rev-vdW-DF2": [-0.59, 0.63, 6.2, 7.3, 8.2], "r²SCAN+rVV10": [-0.68, 0.66, 5.9, 7.1, 7.9], "optB88-vdW": [-0.54, 0.62, 6.3, 7.4, 8.2], "RPBE": [-0.61, 0.57, 6.8, 7.8, 8.6], "bonds_at_the_saddle": "C–C 2.39 Å", "log10_prefactor": 12.9}, {"step": "CH* → C* + H*", "rev-vdW-DF2": [-0.16, 0.72, 6.8, 7.9, 8.7], "r²SCAN+rVV10": [-0.24, 0.72, 6.8, 7.9, 8.7], "optB88-vdW": [-0.09, 0.81, 5.8, 7.1, 8.0], "RPBE": [-0.11, 0.77, 6.2, 7.5, 8.3], "bonds_at_the_saddle": "C–H 1.37 Å", "log10_prefactor": 14.2}, {"step": "2 H* → H2*, with no saddle by assumption", "times": "7/2", "note": "Many starts of H2* fell apart as they relaxed on the learned potential PET-MAD, so the simulation lets it split and rejoin with no saddle, beside any path that has one. DFT didn't test that.", "reaction_energy_eV": {"rev-vdW-DF2": 0.54, "r²SCAN+rVV10": 0.6, "optB88-vdW": 0.52, "RPBE": 0.48}}, {"step": "H2* → H2(g)", "times": "7/2", "rev-vdW-DF2": [0.59, 0.59, 8.3, 9.3, 10.0], "r²SCAN+rVV10": [0.75, 0.75, 6.5, 7.8, 8.7], "optB88-vdW": [0.52, 0.52, 9.0, 9.8, 10.4], "RPBE": [0.38, 0.38, 10.5, 11.1, 11.5], "log10_prefactor": 14.4}, {"step": "Rh* → Rh(s)", "reaction_energy_eV": {"rev-vdW-DF2": -0.4, "r²SCAN+rVV10": -0.39, "optB88-vdW": -0.38, "RPBE": -0.34}}]}, {"dose": "O2", "sum": "CCHCHCC* + CHCHC* + 47/4 O2(g) + C* → 9 CO2(g) + 2 H2O(g) + 7/2 O*", "steps": [{"step": "CCHCHCC* → CCHCHC* + C*", "rev-vdW-DF2": [-0.3, 1.31, -0.2, 2.2, 3.9], "r²SCAN+rVV10": [-0.46, 1.33, -0.4, 2.0, 3.7], "optB88-vdW": [-0.18, 1.4, -1.1, 1.4, 3.2], "RPBE": [-0.21, 1.4, -1.1, 1.4, 3.2], "bonds_at_the_saddle": "C–C 2.03 Å", "log10_prefactor": 13.7}, {"step": "O2(g) → O2*", "times": "47/4", "rev-vdW-DF2": [-2.22, 0.0, 5.2, 5.1, 5.1], "r²SCAN+rVV10": [-2.15, 0.0, 5.2, 5.1, 5.1], "optB88-vdW": [-2.24, 0.0, 5.2, 5.1, 5.1], "RPBE": [-1.64, 0.0, 5.2, 5.1, 5.1]}, {"step": "O2* → 2 O*", "times": "47/4", "rev-vdW-DF2": [-2.45, 0.23, 10.8, 11.2, 11.5], "r²SCAN+rVV10": [-2.6, 0.33, 9.7, 10.3, 10.7], "optB88-vdW": [-2.46, 0.2, 11.1, 11.4, 11.7], "RPBE": [-2.34, 0.22, 10.9, 11.3, 11.6], "bonds_at_the_saddle": "O–O 1.72 Å", "log10_prefactor": 13.2}, {"step": "CCHCHC* + O* → CCHCHCO*", "rev-vdW-DF2": [0.19, 1.17, 0.2, 2.3, 3.9], "r²SCAN+rVV10": [0.28, 1.21, -0.2, 2.1, 3.6], "optB88-vdW": [0.14, 1.19, 0.0, 2.2, 3.8], "RPBE": [0.21, 1.35, -1.7, 0.8, 2.6], "bonds_at_the_saddle": "C–O 1.86 Å", "log10_prefactor": 12.7}, {"step": "CCHCHCO* → CHCHC* + CO*", "rev-vdW-DF2": [-1.01, 0.23, 11.3, 11.8, 12.1], "r²SCAN+rVV10": [-1.1, 0.21, 11.5, 11.9, 12.2], "optB88-vdW": [-1.05, 0.22, 11.4, 11.8, 12.2], "RPBE": [-1.38, 0.0, 13.0, 13.1, 13.1], "bonds_at_the_saddle": "C–C 1.77 Å", "log10_prefactor": 13.8}, {"step": "CHCHC* + O* → CHCHCO*", "times": "2", "rev-vdW-DF2": [0.47, 1.35, -1.5, 0.9, 2.7], "r²SCAN+rVV10": [0.49, 1.38, -1.9, 0.7, 2.5], "optB88-vdW": [0.41, 1.37, -1.8, 0.7, 2.5], "RPBE": [0.44, 1.55, -3.6, -0.8, 1.2], "bonds_at_the_saddle": "C–O 1.95 Å", "log10_prefactor": 12.8}, {"step": "CHCHCO* → C2H2* + CO*", "times": "2", "rev-vdW-DF2": [-1.02, 0.44, 9.1, 9.8, 10.4], "r²SCAN+rVV10": [-1.07, 0.43, 9.2, 9.9, 10.5], "optB88-vdW": [-0.97, 0.51, 8.3, 9.2, 9.9], "RPBE": [-1.09, 0.49, 8.6, 9.4, 10.0], "bonds_at_the_saddle": "C–C 1.77 Å", "log10_prefactor": 13.7}, {"step": "C2H2* → CHC* + H*", "times": "2", "rev-vdW-DF2": [-0.43, 0.21, 12.4, 12.6, 12.7], "r²SCAN+rVV10": [-0.5, 0.18, 12.7, 12.8, 12.9], "optB88-vdW": [-0.37, 0.28, 11.5, 11.9, 12.1], "RPBE": [-0.44, 0.2, 12.4, 12.6, 12.7], "bonds_at_the_saddle": "C–H 1.55 Å", "log10_prefactor": 14.4}, {"step": "CHC* → C2* + H*", "times": "2", "rev-vdW-DF2": [0.39, 1.05, 3.4, 5.1, 6.4], "r²SCAN+rVV10": [0.32, 1.05, 3.4, 5.2, 6.4], "optB88-vdW": [0.44, 1.11, 2.7, 4.6, 5.9], "RPBE": [0.48, 1.13, 2.5, 4.5, 5.8], "bonds_at_the_saddle": "C–H 1.56 Å", "log10_prefactor": 14.4}, {"step": "C2* + O* → CCO*", "times": "2", "rev-vdW-DF2": [-0.06, 1.77, -6.2, -2.9, -0.6], "r²SCAN+rVV10": [0.02, 1.87, -7.2, -3.8, -1.3], "optB88-vdW": [-0.08, 1.73, -5.8, -2.6, -0.3], "RPBE": [-0.25, 1.9, -7.6, -4.1, -1.6], "bonds_at_the_saddle": "C–O 2.06 Å", "log10_prefactor": 12.7}, {"step": "CCO* → CO* + C*", "times": "2", "rev-vdW-DF2": [-0.96, 0.45, 8.7, 9.5, 10.1], "r²SCAN+rVV10": [-1.08, 0.47, 8.5, 9.4, 10.0], "optB88-vdW": [-0.93, 0.45, 8.7, 9.5, 10.1], "RPBE": [-1.0, 0.44, 8.8, 9.6, 10.2], "bonds_at_the_saddle": "C–C 1.90 Å", "log10_prefactor": 13.5}, {"step": "C* + O* → CO*", "times": "4", "rev-vdW-DF2": [-0.45, 1.25, -0.7, 1.6, 3.3], "r²SCAN+rVV10": [-0.34, 1.33, -1.5, 1.0, 2.7], "optB88-vdW": [-0.59, 1.19, 0.0, 2.2, 3.7], "RPBE": [-0.75, 1.32, -1.4, 1.0, 2.8], "bonds_at_the_saddle": "C–O 2.04 Å", "log10_prefactor": 12.7}, {"step": "CO* + O* → CO2*", "times": "9", "rev-vdW-DF2": [0.62, 1.23, -1.0, 1.3, 2.9], "r²SCAN+rVV10": [0.47, 1.14, -0.1, 2.0, 3.5], "optB88-vdW": [0.7, 1.29, -1.7, 0.7, 2.4], "RPBE": [1.05, 1.63, -5.2, -2.2, -0.1], "bonds_at_the_saddle": "C–O 1.89 Å", "log10_prefactor": 12.1}, {"step": "CO2* → CO2(g)", "times": "9", "rev-vdW-DF2": [0.69, 0.69, 9.2, 10.5, 11.4], "r²SCAN+rVV10": [1.05, 1.05, 5.5, 7.4, 8.7], "optB88-vdW": [0.61, 0.61, 10.0, 11.2, 11.9], "RPBE": [-0.37, 0.0, 13.0, 13.1, 13.1], "log10_prefactor": 16.6}, {"step": "H* + O* → OH*", "times": "4", "rev-vdW-DF2": [-0.11, 0.82, 5.0, 6.4, 7.4], "r²SCAN+rVV10": [-0.13, 0.86, 4.5, 6.1, 7.1], "optB88-vdW": [-0.13, 0.88, 4.3, 5.9, 7.0], "RPBE": [-0.14, 0.95, 3.6, 5.3, 6.5], "bonds_at_the_saddle": "O–H 1.46 Å", "log10_prefactor": 13.6}, {"step": "2 OH* → H2O* + O*", "times": "2", "rev-vdW-DF2": [0.6, 0.68, 6.3, 7.4, 8.1], "r²SCAN+rVV10": [0.72, 0.75, 5.6, 6.7, 7.6], "optB88-vdW": [0.62, 0.68, 6.3, 7.3, 8.1], "RPBE": [0.54, 0.8, 5.0, 6.3, 7.2], "bonds_at_the_saddle": "O–H 1.30 Å, H–O 1.16 Å", "log10_prefactor": 13.3}, {"step": "H2O* → H2O(g)", "times": "2", "rev-vdW-DF2": [0.65, 0.65, 8.3, 9.4, 10.0], "r²SCAN+rVV10": [0.8, 0.8, 6.8, 8.1, 8.9], "optB88-vdW": [0.65, 0.65, 8.3, 9.3, 10.0], "RPBE": [0.23, 0.23, 12.8, 13.0, 13.1], "log10_prefactor": 15.1}]}, {"dose": "H2", "sum": "7/2 H2(g) + 7/2 O* → 7/2 H2O(g)", "steps": [{"step": "H2(g) → H2*", "times": "7/2", "rev-vdW-DF2": [-0.59, 0.0, 5.8, 5.7, 5.7], "r²SCAN+rVV10": [-0.75, 0.0, 5.8, 5.7, 5.7], "optB88-vdW": [-0.52, 0.0, 5.8, 5.7, 5.7], "RPBE": [-0.38, 0.0, 5.8, 5.7, 5.7]}, {"step": "H2* → 2 H*, with no saddle by assumption", "times": "7/2", "note": "Many starts of H2* fell apart as they relaxed on the learned potential PET-MAD, so the simulation lets it split and rejoin with no saddle, beside any path that has one. DFT didn't test that.", "reaction_energy_eV": {"rev-vdW-DF2": -0.54, "r²SCAN+rVV10": -0.6, "optB88-vdW": -0.52, "RPBE": -0.48}}, {"step": "H* + O* → OH*", "times": "7", "values": "as above"}, {"step": "2 OH* → H2O* + O*", "times": "7/2", "values": "as above"}, {"step": "H2O* → H2O(g)", "times": "7/2", "values": "as above"}]}]}, "competing_reactions": {"fastest_steps_of_each_reactant_and_ligand": {"Rh(CH2CHCHCH2)(Cp)*": [{"step": "Rh(CH2CHCHCH2)(Cp)* → Rh(Cp)* + CH2CHCHCH2*", "values": "as above"}, {"step": "Rh(CH2CHCHCH2)(Cp)* → Rh(CH2CHCHCH2)* + (Cp)*", "note": "Its lowest proposed path only rose, with no saddle, so the barrier is a lower bound for that path.", "rev-vdW-DF2": [-1.2, 0.13, 11.5, 11.8, 11.9], "r²SCAN+rVV10": [-1.19, 0.12, 11.6, 11.8, 12.0], "optB88-vdW": [-1.2, 0.11, 11.7, 11.9, 12.1], "RPBE": [-1.53, 0.04, 12.4, 12.5, 12.6], "log10_prefactor": 12.9}, {"step": "Rh(CH2CHCHCH2)(Cp)* → Rh(cyclo[CCHCHCHCH])(CH2CHCHCH2)* + H*", "rev-vdW-DF2": [-0.98, 0.51, 8.5, 9.2, 9.8], "r²SCAN+rVV10": [-1.06, 0.5, 8.5, 9.3, 9.8], "optB88-vdW": [-0.87, 0.61, 7.4, 8.3, 9.0], "RPBE": [-1.02, 0.59, 7.6, 8.5, 9.2], "bonds_at_the_saddle": "C–H 1.64 Å", "log10_prefactor": 13.7}, {"step": "Rh(CH2CHCHCH2)(Cp)* → Rh(CH2CHCHCH2)Cp(g)", "rev-vdW-DF2": [3.84, 3.84, -23.7, -16.5, -11.4], "r²SCAN+rVV10": [4.38, 4.38, -29.4, -21.2, -15.5], "optB88-vdW": [3.79, 3.79, -23.1, -16.0, -11.1], "RPBE": [1.25, 1.25, 3.9, 6.3, 7.9], "log10_prefactor": 17.3}], "O2*": [{"step": "O2* → 2 O*", "values": "as above"}, {"step": "O2* → O2(g)", "rev-vdW-DF2": [2.22, 2.22, -6.6, -2.6, 0.2], "r²SCAN+rVV10": [2.15, 2.15, -5.9, -2.0, 0.7], "optB88-vdW": [2.24, 2.24, -6.9, -2.8, 0.0], "RPBE": [1.64, 1.64, -0.4, 2.5, 4.5], "log10_prefactor": 16.9}], "H2*": [{"step": "H2* → 2 H*", "rev-vdW-DF2": [-0.54, 0.01, 13.0, 13.1, 13.1], "r²SCAN+rVV10": [-0.6, 0.0, 13.0, 13.1, 13.1], "optB88-vdW": [-0.52, 0.03, 13.0, 13.1, 13.1], "RPBE": [-0.48, 0.02, 13.0, 13.1, 13.1], "bonds_at_the_saddle": "H–H 1.06 Å", "log10_prefactor": 13.2}, {"step": "H2* → H2(g)", "values": "as above"}], "CH2CHCHCH2*": [{"step": "CH2CHCHCH2* → CH2CHCCH2* + H*", "values": "as above"}, {"step": "CH2CHCHCH2* + O* → CH2CHCCH2* + OH*", "rev-vdW-DF2": [0.36, 1.68, -4.1, -1.3, 0.7], "r²SCAN+rVV10": [0.32, 1.74, -4.8, -1.9, 0.2], "optB88-vdW": [0.43, 1.75, -4.8, -1.9, 0.2], "RPBE": [0.77, 2.2, -9.7, -5.9, -3.2], "bonds_at_the_saddle": "C–H 1.39 Å, H–O 1.21 Å", "log10_prefactor": 13.5}, {"step": "CH2CHCHCH2* → CH2CHCHCH2(g)", "rev-vdW-DF2": [2.88, 2.88, -12.6, -7.4, -3.7], "r²SCAN+rVV10": [3.29, 3.29, -17.0, -11.0, -6.8], "optB88-vdW": [2.79, 2.79, -11.6, -6.5, -3.0], "RPBE": [1.74, 1.74, -0.4, 2.7, 4.9], "log10_prefactor": 18.0}], "(Cp)*": [{"step": "(Cp)* → cyclo[CCHCHCHCH]* + H*", "values": "as above"}, {"step": "(Cp)* + O* → cyclo[CCHCHCHCH]* + OH*", "rev-vdW-DF2": [0.01, 1.24, 1.2, 3.2, 4.7], "r²SCAN+rVV10": [-0.21, 1.21, 1.5, 3.5, 4.9], "optB88-vdW": [0.12, 1.33, 0.2, 2.4, 4.0], "RPBE": [0.39, 1.58, -2.4, 0.2, 2.1], "bonds_at_the_saddle": "C–H 1.45 Å, H–O 1.18 Å", "log10_prefactor": 14.1}]}, "the_precursor_alone": {"about": "One dose and purge of the precursor on the clean face at 400 °C, in rev-vdW-DF2's simulation.", "gases_given_off_less_taken_up_per_nm2": {"H2(g)": 6.0, "Rh(CH2CHCHCH2)Cp(g)": -2.2, "CH2CHCHCH2(g)": 0.76, "C2H2(g)": 0.16}, "left_on_each_nm2": {"CHCHC*": 2.9, "C2*": 2.3, "C*": 0.83, "CCHCHCHC*": 0.43}, "one_of_its_routes": "Rh(CH2CHCHCH2)Cp(g) → Rh(s) + CH2CHCHCH2(g) + CCHCHCHC* + H2(g)", "steps": [{"step": "Rh(CH2CHCHCH2)Cp(g) → Rh(CH2CHCHCH2)(Cp)*", "values": "as above"}, {"step": "Rh(CH2CHCHCH2)(Cp)* → Rh(Cp)* + CH2CHCHCH2*", "values": "as above"}, {"step": "Rh(Cp)* → Rh* + (Cp)*", "values": "as above"}, {"step": "(Cp)* → cyclo[CCHCHCHCH]* + H*", "values": "as above"}, {"step": "cyclo[CCHCHCHCH]* → cyclo[CCCHCHCH]* + H*", "values": "as above"}, {"step": "cyclo[CCCHCHCH]* → CCHCHCHC*", "values": "as above"}, {"step": "CH2CHCHCH2* → CH2CHCHCH2(g)", "values": "as above"}, {"step": "2 H* → H2*, with no saddle by assumption", "values": "as above"}, {"step": "H2* → H2(g)", "values": "as above"}, {"step": "Rh* → Rh(s)", "values": "as above"}]}, "by_thermodynamics": {"about": "Each reactant's most favourable overall reaction by itself or with the film, whatever its rate, among the calculated solids and this network's gases, by rev-vdW-DF2's free energy at 300 °C.", "Rh(CH2CHCHCH2)Cp": {"reaction": "Rh(CH2CHCHCH2)Cp(g) → Rh(s) + 25/4 C(s) + 11/4 CH4(g)", "electronic energy, and free energy at 200, 300 and 400 °C with each gas at 1 bar, in eV": {"rev-vdW-DF2": [-4.74, -5.7, -5.88, -6.05], "r²SCAN+rVV10": [-4.87, -5.83, -6.01, -6.18], "optB88-vdW": [-4.88, -5.84, -6.02, -6.19], "RPBE": [-3.77, -4.73, -4.91, -5.08]}, "agreement": "The functionals agree on the sign at 300 °C, where they differ by up to 1.11 eV, or 19% of its mean size."}, "O2": {"reaction": "Rh(s) + O2(g) → RhO2(s)", "electronic energy, and free energy at 200, 300 and 400 °C with each gas at 1 bar, in eV": {"rev-vdW-DF2": [-2.83, -1.84, -1.65, -1.45], "r²SCAN+rVV10": [-3.03, -2.04, -1.85, -1.66], "optB88-vdW": [-3.05, -2.07, -1.87, -1.68], "RPBE": [-1.83, -0.85, -0.65, -0.46]}, "agreement": "The functionals agree on the sign at 300 °C, where they differ by up to 1.22 eV, or 81% of its mean size."}, "H2": "none"}, "decomposition_in_the_gas": {"method": "Single points in Gaussian bases in our DFT code, on PBE0-D3(BJ) structures, for the single steps that a search with the learned potential OrbMol-v2 found likeliest. Saddles have transition-state theory's rates, and bonds that break without one a ceiling, from rejoining at every collision. The rates are for 10 Pa of the vapour in 100 Pa of N2, and are forward ones alone, so less is lost where the products rejoin. Surfaces, chains and routes of several steps aren't counted, and can be far faster. Against 5 measured rates of silanes' and aluminium alkyls' eliminations at high pressure, the rates were off by a mean factor of 18.1 in ωB97M-V, 19.8 in PBE0-D3(BJ) and 86.0 in r²SCAN-D4. As free-energy barriers, in ωB97M-V, 8 differences between them of over 0.2 eV (0.68 on average) were 29% off, and 100% had the right sign. So ωB97M-V missed our pass mark (tenfold, with differences under 50% off and 85% right in sign). No transition metal's rate was checked, nor the slowing at low pressure. These rates aren't in the simulation.", "Rh(CH2CHCHCH2)Cp": {"fastest_at_400_°C": "Rh(CH2CHCHCH2)Cp → RhCp + CH2CHCHCH2", "doubts": ["Some of these results are doubtful; see the notes after them."], "log10 of a ceiling on the calculated channels' forward rate per second at 200, 300 and 400 °C": {"ωB97M-V": [-13.3, -7.4, -3.3], "PBE0-D3(BJ)": [-15.5, -9.2, -4.9], "r²SCAN-D4": [-17.8, -11.2, -6.5], "ωB97M(2)": [-20.0, -13.0, -8.1], "CCSD(T)": [-18.4, -11.7, -6.9]}, "notes_on_the_results": {"doubts": ["The fastest channel, Rh(CH2CHCHCH2)Cp → RhCp + CH2CHCHCH2, needs a change of spin, so its real rate may be lower by many powers of ten.", "ωB97M-V's energy of Rh(CH2CHCHCH2)Cp → RhCp + CH2CHCHCH2 is 47 kJ/mol below CCSD(T)'s 361 (both electronic), so the main value is unsure."]}}, "O2": {"fastest_at_400_°C": "O2 → 2 O", "log10 of a ceiling on the calculated channels' forward rate per second at 200, 300 and 400 °C": {"ωB97M-V": [-48.3, -38.7, -32.0], "PBE0-D3(BJ)": [-49.1, -39.4, -32.5], "r²SCAN-D4": [-51.4, -41.2, -34.1], "ωB97M(2)": [-47.9, -38.4, -31.7], "CCSD(T)": [-45.8, -36.6, -30.2]}}, "H2": {"fastest_at_400_°C": "H2 → 2 H", "log10 of a ceiling on the calculated channels' forward rate per second at 200, 300 and 400 °C": {"ωB97M-V": [-39.8, -31.6, -25.8], "PBE0-D3(BJ)": [-38.0, -30.1, -24.5], "r²SCAN-D4": [-39.4, -31.3, -25.6], "ωB97M(2)": [-39.8, -31.6, -25.8], "CCSD(T)": [-40.2, -31.9, -26.1]}}}}, "simulated_growth": {"about": "Simulated every 25 °C. Growth is the metal's atoms a nm² in the last cycle, and counts from 0.15. It's unlimited, as in chemical vapour deposition, if it's over 30 or if a dose of the precursor by itself still deposits over a quarter as much after 200 to 1,900 s of it, on the shared steps, which lack any traps or routes that this cycle's add. That deposit may then still be changing, by tenfold or more. What one reactant deposits otherwise is named at about that share, and etching is a net loss of the metal. Such rates assume an endless supply of gas. Self-limited growth needn't be saturated, since the cycle may clear the residues that stop a reactant by itself. A window is where growth is self-limited, the metal's share of the deposit is within 9 at.% of the film's, the precursor doesn't go on depositing with its residues, and no foreign solid is named. One is named only if it's favoured at the end of every dose (in unlimited growth, of the precursor's), among the elements and the incomplete set of compounds, nearly all binary, that were calculated. The face also has to hold over one atom a nm² of each of its foreign elements, even if only in whole ligands, so a solid may be favoured within a window too. Of several, the one that gains most for each of its atoms is named, though another may be more stable. Where the cycles swing, and no solid passes that test in all of them, one that passes it in over half of them is named. All four functionals put every checked deposition from a halide, a carbonyl or RuO4 too far uphill, by about half of its enthalpy's mean size, so a lack of growth, or etching, may be false even where they agree.", "doubt": "In the model all sites are alike, and each fragment and top has the best place that was found, so on this face every site can act as the step's edge, and the terraces have no paths of their own. As the precursor lands, a ligand already lets go of much of its hold on the metal, so its binding includes that, and its first barriers aren't those of the whole molecule. Whether a search finds such a form is partly chance, and can make similar precursors' binding differ by over 2 eV. The precursor's carbon has no sink in the model's main runs, so any that stays shuts the face, and limits the growth by assumption. A lack of deposition by the precursor alone, or a window's upper end, is therefore no sign that it's stable. In the other limit, if its carbon can also become graphite with no barrier, which may be too easy, the precursor alone first goes on depositing at 325 °C in rev-vdW-DF2. Only bare C atoms and chains become graphite, so any other fragments can jam the face, and delay that by over 100 K. RhO2 leaves as fast as its vapour pressure in the model allows at 350 to 425 °C in RPBE. That rate is an upper bound, and the pressure can be several powers of ten off, so any etching, onset or end of growth there is unsure. At 200 to 225 °C in rev-vdW-DF2; 225 to 250 °C in r²SCAN+rVV10; 225 °C in optB88-vdW; 50 °C in RPBE the cycles don't settle, but swing, and their mean is given. Such swings need the model's uniform layer, and may not be real. Near or below the simulated amounts of O*, DFT's layers rebuild the face or react, so their saturation is unsure, and a real face may go on reacting.", "rev-vdW-DF2": {"outcomes": {"50 to 100 °C": "no growth of Rh, with solid C favoured", "125 °C": "no growth of Rh", "150 to 650 °C": "self-limited growth"}, "°C": [100, 150, 200, 250, 300, 350, 400], "Rh in a cycle": [0, 0.3, 1.3, 1.4, 2.5, 2.4, 2.5], "Rh from the precursor alone, with no sink for its carbon": [0, 0, 0, 0, 0, 0, 0], "Rh from the precursor alone, if its residues can form solids, and its carbon graphite, with no barrier": [0, 0.019, 0, 0, 0, 3.8, 3.8], "where_the_layer_swings_from_cycle_to_cycle_so_that_the_last_ones'_mean_is_given": "200 to 225 °C", "C left in broken ligands by its first dose": [19, 19, 19, 18, 17, 17, 16], "at_125_°C_where_the_cycles_give_no_growth": {"left_on_each_nm2": {"CCHCHCHC*": 3.5, "H*": 0.35, "CCHCHCC*": 0.12, "CHCHC*": 0.086}, "most_limiting_step": "CCHCHCHC* → CHCHC* + CHC*, in the dose and purge of H2. Its barrier on the bare face is 1.17 eV. Made ten times faster both ways, it raises the growth a few cycles later from 0.085 to 0.24, the most of 25 tried that pile up no residue. Over the last 20 of 200 more cycles the mean growth is 0.24 with that haste, and 0.085 without."}}, "r²SCAN+rVV10": {"outcomes": {"50 to 125 °C": "no growth of Rh, with solid C favoured", "150 to 650 °C": "self-limited growth"}, "°C": [100, 150, 200, 250, 300, 350, 400], "Rh in a cycle": [0, 0.37, 1.3, 1.4, 2.7, 2.3, 2.3], "Rh from the precursor alone, with no sink for its carbon": [0, 0, 0, 0, 0, 0, 0], "Rh from the precursor alone, if its residues can form solids, and its carbon graphite, with no barrier": [0, 0, 0.011, 0, 0, 0, 3.5], "where_the_layer_swings_from_cycle_to_cycle_so_that_the_last_ones'_mean_is_given": "225 to 250 °C", "C left in broken ligands by its first dose": [19, 19, 19, 18, 18, 17, 17], "at_125_°C_where_the_cycles_give_no_growth": {"left_on_each_nm2": {"H*": 5.5, "CCHCHCHC*": 3.6, "CCHCHCC*": 0.15}, "most_limiting_step": "CCHCHCHC* → CHCHC* + CHC*, in the dose and purge of H2. Its barrier on the bare face is 1.15 eV. Made ten times faster both ways, it raises the growth a few cycles later from 0.0037 to 1.1, the most of 32 tried that pile up no residue. Over the last 20 of 200 more cycles the mean growth is 1.1 with that haste, and 0.0037 without."}}, "optB88-vdW": {"outcomes": {"50 to 75 °C": "no growth of Rh, with solid C favoured", "100 to 150 °C": "no growth of Rh", "175 to 650 °C": "self-limited growth"}, "°C": [100, 150, 200, 250, 300, 350, 400], "Rh in a cycle": [0, 0.082, 1.5, 1.6, 3.0, 2.5, 2.5], "Rh from the precursor alone, with no sink for its carbon": [0, 0, 0, 0, 0, 0, 0.025], "Rh from the precursor alone, if its residues can form solids, and its carbon graphite, with no barrier": [0, 0, 0, 0, 0, 4.0, 3.9], "where_the_layer_swings_from_cycle_to_cycle_so_that_the_last_ones'_mean_is_given": "200 to 225 °C", "C left in broken ligands by its first dose": [19, 19, 19, 18, 18, 17, 16], "at_150_°C_where_the_cycles_give_no_growth": {"left_on_each_nm2": {"CCHCHCHC*": 3.4, "CCHCHCC*": 0.16, "CHCHC*": 0.095, "CHC*": 0.088}}}, "RPBE": {"outcomes": {"50 °C": "self-limited growth", "75 to 100 °C": "no growth of Rh", "125 to 375 °C": "self-limited growth", "400 °C": "no growth of Rh", "425 to 650 °C": "etching"}, "°C": [100, 150, 200, 250, 300, 350, 400], "Rh in a cycle": [0.063, 0.84, 1.8, 2.7, 2.5, 2.3, 0.13], "Rh from the precursor alone, with no sink for its carbon": [0, 0, 0, 0, 0, 0, 0], "Rh from the precursor alone, if its residues can form solids, and its carbon graphite, with no barrier": [0.0058, 0.016, 0, 5.8, 5.8, 8.0, 5000], "earlier_cycles_that_did_grow_where_the_last_doesn't,_if_ten_or_more": {"75 °C": 14}, "where_the_layer_swings_from_cycle_to_cycle_so_that_the_last_ones'_mean_is_given": "50 °C", "C left in broken ligands by its first dose": [11, 14, 14, 12, 12, 12, 11]}, "rev-vdW-DF2, if every adsorbate crowds every other": {"50 °C": "no growth of Rh", "75 to 125 °C": "no growth of Rh, with solid C favoured", "150 °C": "self-limited growth, with solid C favoured", "175 to 650 °C": "self-limited growth"}}, "one_simulated_cycle": {"about": "Cycle 3 of rev-vdW-DF2's simulation at 275 °C, on each nm². Only the largest amounts are given.", "doses": [{"dose": "Rh(CH2CHCHCH2)Cp", "gases_given_off_less_taken_up": {"H2(g)": 6.1, "Rh(CH2CHCHCH2)Cp(g)": -2.8, "CH2CHCHCH2(g)": 1.8, "CpH(g)": 0.018}, "left_after_its_purge": {"CCHCHCC*": 2.7, "CHCHC*": 1.1, "C*": 0.95}}, {"dose": "O2", "gases_given_off_less_taken_up": {"O2(g)": -30, "CO2(g)": 18, "H2O(g)": 3.8, "CO(g)": 0.013}, "left_after_its_purge": {"O*": 21, "RhO2*": 0.22}}, {"dose": "H2", "gases_given_off_less_taken_up": {"H2(g)": -22, "H2O(g)": 22}, "left_after_its_purge": {}}]}, "simulated_window_up_to_400_°C": {"rev-vdW-DF2": "150 to 400 °C", "r²SCAN+rVV10": "150 to 400 °C", "optB88-vdW": "175 to 400 °C", "RPBE": "50 and 125 to 375 °C", "agreement": "All have one, and share 175 to 375 °C.", "rev-vdW-DF2, if every adsorbate crowds every other": "175 to 400 °C", "what the precursor's own deposition leaves of each window if its carbon can also become graphite with no barrier": {"rev-vdW-DF2": "150 to 300 °C", "r²SCAN+rVV10": "150 to 350 °C", "optB88-vdW": "175 to 325 °C", "RPBE": "50 and 125 to 225 °C"}, "caveat": "Within rev-vdW-DF2's window, a long dose of the precursor by itself favours solid C. It might go on decomposing on that solid, which the model can't show, so a real window may end far lower.", "solids_within_a_cycle": "At 275 °C rev-vdW-DF2 favours solid C after Rh(CH2CHCHCH2)Cp, by 1.10 eV an atom; and RhO2 after O2, by 0.46 eV an atom. The model keeps such atoms on top, for another dose to remove, so a real film may be less pure, or that solid."}}